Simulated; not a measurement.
{"formula": "CaLaAgTe3", "space_group": "P2_1/m", "property": "point defect", "of": {"defect": "N on Te's site", "site": ["Te", "2e", 0.5815, 0.25, 0.3374]}, "method": {"name": "HSE06 supercell at one k-point, with the atoms held where r²SCAN+rVV10 left them after a search in PBEsol, and corrected for its size", "program": "VASP 6.6.1, with our DFT code for the band gap and the permittivities, and pydefect 0.10.1 for the correction"}, "notes": ["Only the nearest neighbours are listed, so longer bonds may be left out.", "The remaining notes are on the crystal's structure and ground state.", "r²SCAN+rVV10 puts Cu's and Ag's filled d levels too high, so such a compound's gap is typically 0.6 to 1.1 eV too narrow, and can close.", "With spin–orbit coupling a gap in r²SCAN+rVV10 is usually too narrow, so it needn't be nearer the real one than the gap without."], "caution": "Some of these results are doubtful; see the notes after them.", "structure": {"cell": {"a": 8.944, "b": 4.37, "c": 9.805, "beta": 102.97}, "sites": [["Ag", "2e", 0.0803, 0.25, 0.0794], ["Ca", "2e", 0.6685, 0.25, 0.6651], ["La", "2e", 0.1865, 0.25, 0.7419], ["Te", "2e", 0.0867, 0.25, 0.3697], ["Te", "2e", 0.5815, 0.25, 0.3374], ["Te", "2e", 0.7459, 0.25, 0.9963]], "relaxed_in": "r²SCAN+rVV10", "starting_structure": "a calculated one from the Alexandria database"}, "values": {"host_band_gap_eV": 1.25, "stable_charges": [1, -1], "transition_levels": [{"charges": "+1/-1", "above_valence_band_eV": 0.24, "below_conduction_band_eV": 1.01}]}, "ground_state": {"method": "r²SCAN+rVV10", "program": "our DFT code", "energy_above_hull_meV_per_atom": 21, "magnetic_order": "none"}, "notes_on_the_results": {"notes": ["Charges from +1 to −1 were calculated, in a supercell of 48 atoms whose images lie 11.7 Å apart. There, at one mean-value k-point, away from Γ, VASP relaxed twelve defect structures with PBEsol, and then, with r²SCAN+rVV10, the best at each charge that the defect held. A relaxation stops, often at its first step in the second functional, once it is predicted to gain under 4 meV more in the first or 8 meV in the second, and that gain is counted. One that runs out of steps may have up to 50 meV left. The size correction (after Kumagai and Oba) uses a static permittivity of 12.6 to 17.5 by axis. Of three sites it is on the one that is lowest at a charge of −1, by 0.40 and 0.53 eV in PBEsol. Its other charges were started only there, and on another site its levels may differ.", "VASP then ran HSE06 on two of the defect's structures and on the perfect cell, with the atoms held. Those are the states that were stable in r²SCAN or might become so, and the hybrid hasn't tested any other charge. The valence-band top is the perfect cell's highest level, moved by r²SCAN's step from its k-point to the true top, and the gap of 1.3 eV is HSE06's by our DFT code. These values leave out spin–orbit coupling, which narrows the ground state's gap by 0.20 eV.", "As the Fermi level rises through the gap, the defect's charge goes from +1 to −1. (+1/−1) lies 0.24 eV above the valence-band top and 1.01 eV below the conduction-band bottom. It takes more than one electron at once (negative U), and there the charge 0 lies 0.21 eV higher by a hydrogen-like estimate.", "Counting from the valence-band top, the study from r²SCAN+rVV10's energies, in the same gap, has (+1/−1) at 0.11 eV.", "At a charge of −1, it has 2 La at 2.23 Å and 1 Ca at 2.32 Å, where Te had 3 Ca at 3.13 Å and 2 La at 3.23 Å (of which 2 Ca are now 3.98 Å away), and lies 0.9 Å off the site, and one Ca atom has moved 0.7 Å towards the defect's site. At a charge of +1, it has 1 Te at 2.06 Å and 2 La at 2.30 Å, where Te had 3 Ca at 3.13 Å and 2 La at 3.23 Å (of which 3 Ca are now 4.55 to 4.91 Å away), and lies 1.9 Å off the site.", "Much of the conduction-band bottom lies on La, whose 4f levels r²SCAN+rVV10 misplaces, so the defect's levels are less sure than usual."], "on_the_method": {"known_error": "Only two deep acceptors' levels were checked, which were 0.06 and 0.13 eV deeper than measured."}}, "run_times": {"this_property": ["Our DFT code, r²SCAN single point, 2 runs (12 atoms): 14 s (24 k-points) and 23 s (100 k-points) on 4 vCPUs (AMD EPYC).", "Our DFT code, r²SCAN single point with band energies, 2 runs (12 atoms, 72 k-points): 11 s (bands at 33 k-points) and 19 s (bands at 124 k-points) on 16 vCPUs (AMD EPYC).", "Our DFT code, r²SCAN single point with band energies, 2 runs (12 atoms): 15 s (48 k-points, bands at 4 k-points) and 20 s (72 k-points, bands at 22 k-points) on 4 vCPUs.", "Our DFT code, HSE06 single point with band energies (12 atoms, 48 k-points, bands at 3 k-points): 2.3 min on 32 vCPUs (Intel Xeon).", "Our DFT code, HSE06 single point (12 atoms, 48 k-points): 97 s on 32 vCPUs (Intel Xeon).", "Our DFT code, r²SCAN DFPT Γ-point phonons, permittivity and Born charges with their ground state (12 atoms, 72 k-points, further k-points of its own for the field's response): 1.9 min on 16 vCPUs (AMD EPYC).", "pydefect, finite-size charge corrections, 14 runs: 2 to 3 s each on 4 vCPUs, summing to 31 s.", "Its runs, timed or not, include those on the perfect crystal, and the semilocal search for the defect's structures."]}}